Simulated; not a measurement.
{"formula": "Y2TiO5", "space_group": "Pnma", "property": "point defect", "of": {"defect": "Ti on Y's site", "site": ["Y", "4c", 0.1363, 0.25, 0.5563]}, "method": {"name": "HSE06 supercell at one k-point, with the atoms held where r²SCAN left them after a search in PBEsol, and corrected for its size", "program": "VASP 6.6.1, with our DFT code for the band gap and the permittivities, and pydefect 0.10.1 for the correction", "known_error": "This sort of defect wasn't checked systematically, but donors' levels deeper than 0.1 eV were 0.3 eV from measured ones on average, and anion vacancies' 0.5 eV."}, "notes": ["Charges from +2 to −1 were calculated, in a supercell of 96 atoms whose images lie 10.3 Å apart. There, at one mean-value k-point, away from Γ, VASP relaxed twelve defect structures with PBEsol, and then, with r²SCAN, the best at each charge that the defect held. A relaxation stops, often at its first step in the second functional, once it is predicted to gain under 4 meV more in the first or 8 meV in the second, and that gain is counted. One that runs out of steps may have up to 50 meV left. The size correction (after Kumagai and Oba) uses a static permittivity of 12.9 to 17.0 by axis. Of two sites it is on the one that is lowest at a charge of +1, by 0.08 eV in PBEsol. Its other charges were started only there, and on another site its levels may differ.", "The remaining notes are on the crystal's structure and ground state.", "In a wide-gap oxide of Ti, V, Nb, Ta, Mo or W, the gap in r²SCAN is typically 0 to 15% below the measured edge of absorption, by our tests."], "caution": "Some of these results are doubtful; see the notes after them.", "structure": {"cell": {"a": 10.34, "b": 3.687, "c": 11.242}, "sites": [["Y", "4c", 0.1158, 0.25, 0.2232], ["Y", "4c", 0.1363, 0.25, 0.5563], ["Ti", "4c", 0.1735, 0.25, 0.8809], ["O", "4c", 0.0063, 0.25, 0.846], ["O", "4c", 0.2248, 0.25, 0.0429], ["O", "4c", 0.256, 0.25, 0.7299], ["O", "4c", 0.2653, 0.25, 0.3836], ["O", "4c", 0.4944, 0.25, 0.1052]], "relaxed_in": "r²SCAN", "starting_structure": "a calculated one from the Materials Project"}, "values": {"stable_charges": null, "transition_levels": null}, "ground_state": {"method": "r²SCAN", "program": "our DFT code", "energy_above_hull_meV_per_atom": 0, "magnetic_order": "none"}, "notes_on_the_results": {"notes": ["VASP then ran HSE06 on four of the defect's structures and on the perfect cell, with the atoms held. Those are the states that were stable in r²SCAN or might become so, and the hybrid hasn't tested any other charge. The valence-band top is the perfect cell's highest level, moved by r²SCAN's step from its k-point to the true top, and the gap of 5.2 eV is HSE06's by our DFT code.", "Its levels in HSE06 aren't settled, since not every run finished soundly.", "Counting from the valence-band top, the study from r²SCAN's energies, in the same gap, has (+2/+1) at 0.59 eV; (+1/0) at 3.75 eV; (0/−1) at 5.12 eV.", "These further numbers aren't settled. By HSE06's own states, at +2, +1 and 0, (+2/+1) lies 0.43 eV above the valence-band top, and (+1/0) lies 1.78 eV below the conduction-band bottom.", "Places off the site weren't searched at a charge of +1, and so small an ion may lie lower at one."]}, "run_times": {"this_property": ["Our DFT code, r²SCAN single point (32 atoms, 24 k-points): 18 s on 4 vCPUs (AMD EPYC).", "Our DFT code, HSE06 single point with band energies (32 atoms, 12 k-points, bands at 3 k-points): 1.8 min on 16 vCPUs (AMD EPYC).", "Our DFT code, r²SCAN single point with band energies (32 atoms, 48 k-points, bands at 4 k-points): 40 s on 4 vCPUs (AMD EPYC).", "Our DFT code, r²SCAN DFPT Γ-point phonons, permittivity and Born charges with their ground state (32 atoms, 24 k-points, further k-points of its own for the field's response): 83 s on 16 vCPUs (AMD EPYC).", "pydefect, finite-size charge corrections, 14 runs: 2 to 3 s each on 4 vCPUs, summing to 40 s.", "Its runs, timed or not, include those on the perfect crystal, and the semilocal search for the defect's structures."]}}